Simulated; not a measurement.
{"formula": "Be(IO3)2", "space_group": "C2/c", "property": "band gap", "method": {"name": "HSE06, without phonons or spin–orbit coupling, but for the values that name the coupling", "program": "dft", "known_error": "In our tests on crystals other than halides to which it gave 4 to 6 eV, HSE06 missed 14 measured band gaps by 0.4 eV on average, nearly always too narrow, and 28 edges of absorption by as much, either way."}, "notes": ["The change that spin–orbit coupling makes to the gap is from HSE06 made self-consistent with it.", "Coordinates of k are in the reciprocal axes of the conventional cell."], "structure": {"cell": {"a": 8.868, "b": 13.94, "c": 4.609, "beta": 111.81}, "sites": [["Be", "4e", 0, 0.1944, 0.25], ["I", "8f", 0.1909, 0.382, 0.2235], ["O", "8f", 0.094, 0.1256, 0.5455], ["O", "8f", 0.1335, 0.2564, 0.1643], ["O", "8f", 0.1228, 0.4123, 0.5399]], "relaxed_in": "r²SCAN+rVV10", "starting_structure": "a calculated one from the Alexandria database"}, "values": {"band_gap_eV": 4.95, "gap_type": "direct", "valence_top_at": "zone-boundary point k = (0.5, 0.5, −0.5)", "conduction_bottom_at": "zone-boundary point k = (0.5, 0.5, −0.5)", "least_direct_gap_eV": 4.95, "band_gap_with_spin_orbit_eV": 4.91, "least_direct_gap_with_spin_orbit_eV": 4.91}, "ground_state": {"method": "r²SCAN+rVV10", "program": "dft", "energy_above_hull_meV_per_atom": 15, "band_gap_eV": 3.94, "band_gap_with_spin_orbit_eV": 3.89, "magnetic_order": "none"}, "run_times": {"this_property": ["HSE06 single point with band energies, 2 runs (18 atoms): 21 s (16 k-points, bands at 1 k-point) and 25 s (24 k-points, bands at 5 k-points) on 16 vCPUs (Intel Xeon).", "HSE06+SOC single point with band energies (18 atoms, 16 k-points, bands at 1 k-point): 86 s on 16 vCPUs (Intel Xeon).", "Together these used 35 vCPU-minutes."]}}